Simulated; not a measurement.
{"formula": "C8H12MnN10O2", "space_group": "Cc", "property": "surface energy and band edges", "of": {"face": "(0 1 0)", "termination": "H, with H at 0.14 Å, 2 H at 0.43 Å, C2N (out of C2ON3) at 0.99 Å, N at 1.16 Å, H at 1.48 Å, C at 1.71 Å, CN at 1.86 Å, H at 1.95 Å, ON2 (out of C2ON3) at 3.01 Å and H at 4.21 Å beneath it as cut"}, "method": {"name": "r²SCAN+rVV10 on a slab, with HSE06 for the band edges that are marked so", "program": "dft", "known_error": "Magnets with a gap are untested, and on ten faces of other crystals ionisation energies were on average 0.8 eV too low in r²SCAN and 0.4 eV off in HSE06, and up to 1.7 and 1.1 too low."}, "notes": ["The slab was started in the crystal's magnetic order, and no other was tried at the face.", "The band edges are the crystal's own, and leave out the face's states in the gap.", "The moments are sizes, for each element's outermost atoms, however deep those lie. Each is within a sphere whose radius is about 0.4 of its atom's shortest bond, so a change in that bond at the face changes the value by that alone.", "The cut isn't flat, but goes round some atoms.", "The slab's atoms weren't shaken in DFT, so any distortion that orders the orbitals at the face may have been missed. In our tests with a U on six faces whose ions have a choice of orbitals, shaking lowered two surface energies, by 12 and 23%.", "The slab is bare and stoichiometric. A learned potential (PET-OMat) chose its cut and starting positions, from which r²SCAN+rVV10 relaxed it, with its middle held. A reconstruction may have been missed.", "The remaining notes are on the crystal's structure and ground state.", "Without a U, the gap in r²SCAN+rVV10 of a compound with moments on an open d shell can be several times too narrow.", "r²SCAN+rVV10 can choose the wrong magnetic order, or give one to a crystal that really has none."], "caution": "The crystal's structure or ground state is in some doubt; see the notes after the results.", "values": {"surface_energy_J_per_m2": 0.38, "ionisation_energy_eV": 4.44, "electron_affinity_eV": 1.77, "ionisation_energy_hse06_eV": 5.68, "electron_affinity_hse06_eV": 1.22, "gap_at_face_eV": 2.54, "empty_surface_states_below_conduction_bottom_eV": 0.12, "tensile_surface_stress_averaged_over_directions_N_per_m": 0.2, "outer_atoms_move_out_from_slab_middle_A": {"H": -0.09}, "moment_within_spheres_of_topmost_atoms_μB": {"Mn": 4.05}, "their_moment_within_spheres_in_the_crystal_μB": {"Mn": 4.2}}, "structure": {"cell": {"a": 9.279, "b": 18.164, "c": 8.326, "beta": 114.25}, "sites": [["Mn", "4a", 0.0005, 0.1328, -0.0015], ["C", "4a", 0.0081, 0.0165, 0.6979], ["C", "4a", 0.0159, 0.442, 0.8331], ["C", "4a", 0.1566, 0.445, 0.7819], ["C", "4a", 0.2856, 0.4909, 0.913], ["C", "4a", 0.2929, 0.2326, 0.2844], ["C", "4a", 0.3386, 0.1778, 0.7339], ["C", "4a", 0.3508, 0.2274, 0.5959], ["C", "4a", 0.4854, 0.1809, 0.907], ["O", "4a", 0.2927, 0.4416, 0.3954], ["O", "4a", 0.3971, 0.2919, 0.6287], ["N", "4a", 0.0619, 0.0521, 0.2105], ["N", "4a", 0.0894, 0.0549, 0.8453], ["N", "4a", 0.1823, 0.0551, 0.3712], ["N", "4a", 0.1993, 0.0074, 0.951], ["N", "4a", 0.2079, 0.2069, 0.1216], ["N", "4a", 0.2255, 0.2573, 0.0126], ["N", "4a", 0.304, 0.1967, 0.4339], ["N", "4a", 0.3169, 0.3093, 0.1052], ["N", "4a", 0.3625, 0.2959, 0.2783], ["N", "4a", 0.3881, 0.4532, 0.0541], ["H", "4a", 0.0112, 0.2624, 0.4527], ["H", "4a", 0.0882, 0.3426, 0.3934], ["H", "4a", 0.0489, 0.4152, 0.9609], ["H", "4a", 0.1212, 0.4707, 0.6529], ["H", "4a", 0.2001, 0.3895, 0.7762], ["H", "4a", 0.2368, 0.1974, 0.7566], ["H", "4a", 0.2639, 0.1424, 0.4184], ["H", "4a", 0.3127, 0.1215, 0.6842], ["H", "4a", 0.3659, 0.3974, 0.0622], ["H", "4a", 0.4186, 0.0884, 0.2344], ["H", "4a", 0.4644, 0.1495, 1.0069], ["H", "4a", 0.4721, 0.0028, 0.3394]], "relaxed_in": "r²SCAN+rVV10", "starting_structure": "a measured one from the Crystallography Open Database", "slab": {"atoms": 198, "thickness_A": 27.2, "surface_cell": {"a": 8.33, "b": 9.59, "gamma": 118.1}}}, "ground_state": {"method": "r²SCAN+rVV10", "program": "dft", "energy_above_hull_meV_per_atom": 203, "magnetic_order": "antiferromagnetic"}, "notes_on_the_results": {"notes": ["The cut breaks 2.8 Mn–N (2.28 Å) bonds per nm², besides 2.8 H···N (1.74 Å) hydrogen bonds, for the two new faces together.", "Another cut of this face gives 0.39 J/m².", "The remaining notes are on the crystal's structure and ground state.", "Its volume ends 7% smaller than in the measured structure from which it began."]}, "run_times": {"this_property": ["The learned potential PET-OMat, first guess at the structure, which DFT may not use (66 atoms): 54 s on 4 vCPUs (AMD EPYC).", "The learned potential PET-OMat, screening and relaxations of candidate slabs, 9 runs: from 6 s (at most 96 atoms) to 17 min (at most 200 atoms, 12 faces) on 16 vCPUs, summing to 43 min.", "r²SCAN+rVV10 single point, 15 runs (spin-polarised): from 24 s (66 atoms, 24 k-points) to 5.4 min (330 atoms, 6 k-points, cell with vacuum) on 16 vCPUs, summing to 29 min.", "r²SCAN+rVV10 relaxation in a fixed cell, 4 runs (4 k-points, spin-polarised, cell with vacuum): from 3.5 min (132 atoms, 20 steps) to 6.2 min (198 atoms, 20 steps) on 16 vCPUs, summing to 19 min.", "r²SCAN+rVV10 single point with band energies, 3 runs (spin-polarised): from 24 s (66 atoms, 20 k-points, bands at 1 k-point) to 7.9 min (198 atoms, 9 k-points, bands at 17 k-points, cell with vacuum) on 16 vCPUs, summing to 13 min.", "HSE06 single point with band energies (66 atoms, 20 k-points, bands at 2 k-points, spin-polarised): 1.8 min on 32 vCPUs (Intel Xeon).", "HSE06 single point, 2 runs (132 atoms, 4 k-points, spin-polarised, cell with vacuum): 3.2 min each on 16 vCPUs (AMD EPYC).", "Together these used 30 vCPU-hours.", "These runs were for 6 cuts of its faces together."]}}